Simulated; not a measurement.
{"formula": "Mg3HgPo4", "space_group": "P-43m", "property": "effective masses", "method": {"name": "r²SCAN+rVV10 without spin–orbit coupling or phonons, as the bare bands' conductivity masses, averaged over each edge's carriers at 300 K", "program": "The DFT code and BoltzTraP2 26.3.1", "known_error": "In our tests on two lead chalcogenides, of whose gaps spin–orbit coupling takes much, masses without it were about four times the measured ones or more."}, "notes": ["The distance to the next band is the least at one k-point, among the states within 0.1 eV of the edge.", "Spin–orbit coupling splits a degenerate valence top, and in our tests on nine cubic crystals made the holes' density-of-states mass 1.8 times lighter.", "The remaining notes are on the crystal's structure and ground state.", "Nearly all the compounds of Po from which the hull is built are copies of like elements' compounds, so a missing competing phase is likelier than usual.", "Without spin–orbit coupling, the gap in r²SCAN+rVV10 of a compound of Pb, Bi or Po can be far wider than the real one, as it is in PbTe and Bi₂Te₃.", "With spin–orbit coupling a gap in r²SCAN+rVV10 is usually too narrow, so it needn't be nearer the real one than the gap without."], "caution": "Some of these results are doubtful; see the notes after them.", "values": {"electron_mass_mₑ": 0.068, "electron_density_of_states_mass_mₑ": 0.062, "effective_density_of_conduction_states_at_300_K_per_cm3": 3.9e+17, "conduction_bottom_at": "Γ", "distance_to_the_next_conduction_band_eV": 1.78, "hole_mass_mₑ": 0.74, "hole_density_of_states_mass_mₑ": 2.5, "effective_density_of_valence_states_at_300_K_per_cm3": 1e+20, "valence_top_at": "Γ", "distance_to_the_next_valence_band_eV": 0.0}, "structure": {"cell": {"a": 6.653}, "sites": [["Mg", "3c", 0, 0.5, 0.5], ["Hg", "1a", 0, 0, 0], ["Po", "4e", 0.2539, 0.2539, 0.2539]], "relaxed_in": "r²SCAN+rVV10", "starting_structure": "a guess, made by putting other elements into another crystal's structure, with its cell estimated from like compounds, by learned potentials and a fit to DFT's volumes"}, "ground_state": {"method": "r²SCAN+rVV10", "program": "dft", "energy_above_hull_meV_per_atom": 21, "magnetic_order": "none"}, "notes_on_the_results": {"notes": ["Spin–orbit coupling, which is left out, takes much of HSE06's gap, so the real masses may be far from these, and even several times lighter.", "Three bands meet at the valence top, to within 5 meV.", "Spin–orbit coupling may invert these bands, which would make these masses false."]}, "run_times": {"this_property": ["r²SCAN+rVV10 single point with band energies, 2 runs (8 atoms, 5×5×5 k-mesh): 25 s (bands at 1 k-point) and 52 s (bands at 19 k-points) on 4 vCPUs (Intel Xeon).", "r²SCAN+rVV10 single point with band energies, 5 runs (8 atoms, 5×5×5 k-mesh): from 32 s (bands at 91 k-points) to 1.8 min (bands at 320 k-points) on 16 vCPUs (Intel Xeon), summing to 5.3 min.", "BoltzTraP2, band interpolation and Boltzmann transport (8 atoms, 4 bands, 550 irreducible k-points): 10 s on 4 vCPUs (Intel Xeon).", "Together these used 91 vCPU-minutes."]}}